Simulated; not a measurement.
{"defect": "a vacancy of O", "place": "1.2 Å into the amorphous La₂O₃ from interface 1, amorphous La₂O₃ under amorphous HfO₂", "stack": "amorphous La₂O₃ on amorphous HfO₂", "series": ["the O vacancy in a stack of amorphous La₂O₃ on amorphous HfO₂, by its depth at interface 1, amorphous La₂O₃ under amorphous HfO₂"], "model": "The clean cell has 210 atoms and is 11.0 × 11.0 Å in the plane. It repeats 13 Å of amorphous La₂O₃ and 12 Å of amorphous HfO₂, with no vacuum. The periodic stack has 13 Å of amorphous La₂O₃ and 12 Å of amorphous HfO₂, with two abrupt interfaces and no hydrogen. Both glasses were melted and quenched together, with walls to keep their cations from mixing, on the learned potential NEP89, and then annealed on the learned potential PET-MAD, while a restraint kept the layers from polarising along the normal. This one was chosen from 8 that r²SCAN relaxed, by their energies, gaps, built-in fields and odd coordinations. r²SCAN aged it by keeping whichever of 280 local disturbances lowered it, and relaxed its atoms and its period at a fixed area. It is one model of many possible local structures.", "method": "Plane-wave PAW DFT in our DFT code, with waves that fade out about a cutoff of 510 eV and end at 561, the one k-point (¼, ¼, ¼) and 0.01 eV of Gaussian smearing. The meta-GGA r²SCAN and the screened hybrid HSE06 each relaxed all the atoms, at a fixed lattice. The learned potential PET-MAD, which knows no charge, relaxed 40 starts near this site and proposed 11 forms. Rough neutral single points, and then the relaxed states' orbitals, suggested which charges could be stable with the Fermi level between about -0.7 and 5.0 eV on HSE06's scale below. No charge past ±4 was tried, nor past ±2 in a cell that differs from the clean one only by an O atom or an added H. r²SCAN relaxed the likeliest forms, and some that were built by rule, with the charge +2, +1, 0, −1 or −2. In each charge that it held, it also relaxed any new form among the lowest two that another learned potential found from those forms and 32 or more distortions. That search had two rounds, whose starts and forms are counted together, repeats included. The second had more and other distortions, and handed up to twice as many forms to r²SCAN. HSE06 relaxed the lowest of them and further starts, with the charge +2, +1, 0, −1 or −2. Each charge's lowest state was then solved again, in every functional, with a free spin and a search for lower electronic states. A charge counts only if it stays at the defect. Its periodic images are removed by this study's own solution of Komsa and Pasquarello's model, with a Gaussian charge and a fitted dipole between layers of calculated permittivity, lined up at the far atoms. As a check, HSE06 relaxed each state again in a cell of twice the area, without that search. A layer's band edges are calculated apart, in the same functional on a k-mesh, and lined up by the potential at its inner atoms. They are the bulk material's, and lack a thin layer's confinement, though a monolayer's are those of the lone sheet. A crystal's have r²SCAN's shift from spin–orbit coupling, which nothing else has, and a glass's lie in the tails of its bands. No energy has vibrations or temperature.", "known_errors": "Against 10 measured levels of dangling bonds at Si and SiC under SiO₂, HSE06 was 0.58 eV off on average (28% of the gap). That failed our check, as it did no better between like cases than predicting no change. On Si its +1/0 levels were on average 0.31 eV too low (28%), and its 0/−1 levels 0.13 eV too high (12%). On SiC those of a C adatom over a second-layer C, which may not be the measured centre, were 2.01 eV too high (62%). Against 46 measured levels of main-group defects in bulk crystals, placed in the middle of such stacks' channels, HSE06 gave a value for 43, and was 0.13 eV off on average (7% of the gap). That missed our marks, but beat predicting no change between like cases. Against 24 measured levels of transition metals placed likewise, HSE06 was 0.18 eV off on average (13% of the gap). That passed our check. Against 9 measured levels in insulators, which are less surely assigned, HSE06 gave a value for 7, and was 0.54 eV off on average (8% of the insulator's calculated gap), mostly too low. That missed our marks, but beat predicting no change between like cases. Against 36 measured valence offsets at insulators, HSE06 was 0.73 eV off on average (36% of their size), mostly too low. That missed our marks, but beat predicting no change between like cases. HSE06's isotropic hyperfine couplings were a median of 22% from 9 measured ones. That missed our marks, but beat predicting no change between like cases. A 4×4 k-mesh moved r²SCAN's formation energies of seven defects by up to 0.03 eV (about 1%) in a stack on Si that is 12 Å wide, and a Si vacancy's by 0.18 eV (about 5%) in one of 11 Å. The search for forms had one round unless the method says two, and it can miss a lower one, above all in a glass. After one round, a harder search put some charge over 0.1 eV lower in r²SCAN in 18 of 70 random defects, by 0.55 eV on average (19% of those formation energies) and up to 1.3. After two, a third round did so in 8 of 50 others, by 0.47 eV on average (23% of those formation energies) and up to 1.0. A state with fewer than two unpaired electrons had our DFT code's light search for lower electronic states, and its standard one lowered none of 180 such states. In 139 defects, VASP's r²SCAN levels on the same structures differed by 0.02 eV on average (0.8% of the first layer's HSE06 gap).", "notes": ["In HSE06 these atoms have left their sites in the clean stack, by up to 2.1 Å: in charge +2, O47. The energies and levels of such a charge include that rearrangement.", "In charge +2 the atoms ended in different forms in HSE06 and r²SCAN, so part of their difference is one of structure.", "In HSE06's charge +2 the stack has rebonded well beyond the defect, and an atom over 5 Å away has moved by over 1 Å. Its energy and levels include that rearrangement.", "In HSE06's charge +2 the atoms that have moved or rebonded reach nearly or right across the cell, so that form may need its own periodic images. ", "No vacancy was annealed. An ionic glass can close up around an ionised one, so charge +2 may reach lower forms, which would raise its levels. In two bulk cells of amorphous IGZO, anneals gained 0.5 to 0.9 eV, though much of that may have been the glass's own ageing.", "A level within about 1 eV of an edge of amorphous La₂O₃ may be that of a carrier which the glass traps by itself, beside the defect."], "conventions": "Edges, levels and orbitals count from each functional's own valence edge of amorphous La₂O₃, where that layer comes nearest to the defect. A formation energy has the Fermi level there, and exchanges atoms with O₂ molecules. Atoms keep their numbers in the clean stack. The near atoms' places count from the defect's centre, with z across the layers. Each is at its periodic image nearest that, so a bond may cross the cell's edge. An IAO charge is an atom's charge in our DFT code's intrinsic atomic orbitals. A distortion includes any shift of whole layers against each other, which so small a cell can exaggerate.", "the_site_in_the_clean_stack_in_HSE06": {"atoms": [{"atom": "O67", "bonds_angstrom": ["Hf 1.995", "La 2.508", "La 2.622", "La 2.630"], "bond_angles_degrees": [82.9, 97.6, 98.2, 100.1, 102.4, 160.6], "iao_charge": -0.75}], "distances_between_its_neighbours_angstrom": [3.4, 3.5, 3.52, 3.88, 4.02, 4.56]}, "band_edges_eV": {"HSE06": {"amorphous La₂O₃": {"valence": 0.0, "conduction": 4.72}, "amorphous HfO₂": {"valence": -0.69, "conduction": 4.87}}, "HISS": {"amorphous La₂O₃": {"valence": 0.0, "conduction": 5.35}, "amorphous HfO₂": {"valence": -0.85, "conduction": 5.51}}, "TASK": {"amorphous La₂O₃": {"valence": 0.0, "conduction": 4.85}, "amorphous HfO₂": {"valence": -0.68, "conduction": 4.64}}, "r²SCAN": {"amorphous La₂O₃": {"valence": 0.0, "conduction": 3.73}, "amorphous HfO₂": {"valence": -0.58, "conduction": 3.87}}}, "lowest held charges as the Fermi level rises through the gap of amorphous La₂O₃": {"HSE06": ["+2", "+1", "0", "−1", "−2"], "HISS": ["+2", "+1", "0", "−1", "−2"], "TASK": ["+2", "+1", "0", "−1", "−2"], "r²SCAN": ["+2", "+1", "0", "−1"]}, "charge_transition_levels": [{"charges": "+2/+1", "eV": {"HSE06": 3.37, "HISS": 3.9, "TASK": 2.59, "r²SCAN": 2.66}, "against amorphous La₂O₃": {"in the gap": ["HSE06", "HISS", "TASK", "r²SCAN"]}, "in_HSE06": {"both_charges_can_be_the_lowest": true, "mass_weighted_distortion_angstrom_root_u": 31.8, "note": "The two charges differ in their bonds, so the distortion and any relaxation energy include that rebonding, which may have a barrier.", "from the edges of amorphous La₂O₃, eV": {"over_valence": 3.37, "under_conduction": 1.35}, "from the edges of amorphous HfO₂, eV": {"over_valence": 4.06, "under_conduction": 1.49}, "at the fixed atoms of charge +2": {"vertical_level_eV": 4.6, "relaxation_energy_eV": 1.22}, "at the fixed atoms of charge +1": {"vertical_level_eV": 1.93, "relaxation_energy_eV": 1.44}}}, {"charges": "+1/0", "eV": {"HSE06": 3.62, "HISS": 4.12, "TASK": 3.4, "r²SCAN": 2.99}, "against amorphous La₂O₃": {"in the gap": ["HSE06", "HISS", "TASK", "r²SCAN"]}, "in_HSE06": {"both_charges_can_be_the_lowest": true, "mass_weighted_distortion_angstrom_root_u": 3.9, "from the edges of amorphous La₂O₃, eV": {"over_valence": 3.62, "under_conduction": 1.1}, "from the edges of amorphous HfO₂, eV": {"over_valence": 4.31, "under_conduction": 1.25}, "at the fixed atoms of charge +1": {"vertical_level_eV": 4.4, "relaxation_energy_eV": 0.78}, "at the fixed atoms of charge 0": {"vertical_level_eV": 2.79, "relaxation_energy_eV": 0.83}, "eV in a cell of twice the area": 3.62}}, {"charges": "0/−1", "eV": {"HSE06": 4.33, "HISS": 4.89, "TASK": 3.9, "r²SCAN": 3.6}, "against amorphous La₂O₃": {"in the gap": ["HSE06", "HISS", "TASK", "r²SCAN"]}, "in_HSE06": {"both_charges_can_be_the_lowest": true, "mass_weighted_distortion_angstrom_root_u": 4.6, "from the edges of amorphous La₂O₃, eV": {"over_valence": 4.33, "under_conduction": 0.4}, "from the edges of amorphous HfO₂, eV": {"over_valence": 5.01, "under_conduction": 0.54}, "at the fixed atoms of charge 0": {"vertical_level_eV": 4.93, "relaxation_energy_eV": 0.6}, "at the fixed atoms of charge −1": {"vertical_level_eV": 3.58, "relaxation_energy_eV": 0.75}, "eV in a cell of twice the area": 4.38}}, {"charges": "−1/−2", "eV": {"HSE06": 4.55, "HISS": 5.17, "TASK": 4.18, "r²SCAN": 3.85}, "against amorphous La₂O₃": {"in the gap": ["HSE06", "HISS", "TASK"], "over the conduction edge": ["r²SCAN"]}, "in_HSE06": {"both_charges_can_be_the_lowest": true, "mass_weighted_distortion_angstrom_root_u": 3.9, "from the edges of amorphous La₂O₃, eV": {"over_valence": 4.55, "under_conduction": 0.17}, "from the edges of amorphous HfO₂, eV": {"over_valence": 5.24, "under_conduction": 0.31}, "at the fixed atoms of charge −1": {"vertical_level_eV": 5.0}, "at the fixed atoms of charge −2": {"vertical_level_eV": 3.94, "relaxation_energy_eV": 0.61}, "eV in a cell of twice the area": 4.6}}], "U = E(q+1) + E(q−1) − 2E(q), in eV, by q": {"+1": {"HSE06": 0.25, "HISS": 0.22, "TASK": 0.81, "r²SCAN": 0.33}, "0": {"HSE06": 0.71, "HISS": 0.77, "TASK": 0.5, "r²SCAN": 0.61}, "−1": {"HSE06": 0.23, "HISS": 0.28, "TASK": 0.28, "r²SCAN": 0.25}}, "charge_states": [{"charge": "+2", "formation_energy_eV": {"HSE06": -0.45, "HISS": -1.16, "r²SCAN": 1.18}, "in_HSE06": {"net_spin_moment_mu_B": 0, "atoms": [{"atom": "Hf127", "bonds_angstrom": {"O82": 1.957, "O191": 2.003, "O156": 2.024, "O137": 2.039, "O85": 2.095}, "iao_charge": 1.53, "iao_charge_in_the_clean_stack": 1.5}, {"atom": "La3", "bonds_angstrom": {"O37": 2.26, "O49": 2.332, "O56": 2.374, "O156": 2.46, "O81": 2.635, "O166": 2.84}, "iao_charge": 1.08, "iao_charge_in_the_clean_stack": 1.1}, {"atom": "La29", "bonds_angstrom": {"O51": 2.349, "O56": 2.362, "O38": 2.393, "O40": 2.452, "O39": 2.459, "O75": 2.527}, "iao_charge": 1.05, "iao_charge_in_the_clean_stack": 1.03}, {"atom": "La16", "bonds_angstrom": {"O61": 2.333, "O158": 2.397, "O39": 2.398, "O193": 2.399, "O191": 2.537, "O42": 2.72, "O58": 2.839}, "iao_charge": 1.09, "iao_charge_in_the_clean_stack": 1.11}, {"atom": "La2", "bonds_angstrom": {"O51": 2.341, "O47": 2.373, "O75": 2.4, "O68": 2.427, "O79": 2.57, "O77": 2.804}, "iao_charge": 1.06, "iao_charge_in_the_clean_stack": 1.05}, {"atom": "O40", "bonds_angstrom": {"La4": 2.377, "La30": 2.386, "La29": 2.452, "La26": 2.456}, "bond_angles_degrees": [96.8, 101.1, 102.2, 108.2, 115.0, 130.6], "iao_charge": -0.69, "iao_charge_in_the_clean_stack": -0.74}, {"atom": "O38", "bonds_angstrom": {"La23": 2.38, "La29": 2.393, "La10": 2.422, "La13": 2.593, "La18": 3.138}, "iao_charge": -0.69, "iao_charge_in_the_clean_stack": -0.69}, {"atom": "La4", "bonds_angstrom": {"O74": 2.35, "O37": 2.362, "O40": 2.377, "O69": 2.447, "O79": 2.531, "O166": 2.976}, "iao_charge": 1.11, "iao_charge_in_the_clean_stack": 1.1}], "distances_across_the_defect_angstrom": {"La3–La29": 3.84, "Hf127–La3": 4.06, "Hf127–La16": 4.24, "La29–La16": 4.76, "Hf127–La29": 5.09, "La3–La16": 5.35}, "new_bonds_angstrom": {"La2–O77": 2.8, "La3–O81": 2.63, "La4–O79": 2.53, "La13–O49": 2.63, "La15–O71": 2.56, "La16–O42": 2.72, "La16–O58": 2.84, "La17–O47": 2.61, "La18–O77": 2.56, "La20–O68": 2.87, "La24–O70": 2.54, "La26–O47": 2.5, "La27–O41": 2.62, "La29–O75": 2.53, "La32–O147": 2.91, "La35–O80": 3.05}, "broken_bonds_angstrom": {"La2–O40": 3.36, "La3–O38": 3.57, "La4–O47": 3.91, "La8–O70": 3.57, "La10–O77": 4.15, "La11–O77": 3.32, "La13–O41": 4.15, "La13–O44": 3.28, "La14–O47": 4.85, "La16–O49": 4.22, "La17–O75": 3.17, "La18–O37": 3.92, "La18–O56": 3.37, "La28–O71": 3.59}, "largest_move_of_a_host_atom_angstrom": {"within 5 Å": 1.07, "beyond": 2.05}, "localised_orbitals": [{"eV": 4.46, "spin": "both", "filling": 0.0, "share_on_the_near_atoms": 0.74, "largest_shares": {"Hf127": 0.24, "O137": 0.08, "La29": 0.06, "O39": 0.06}}], "included_correction_for_periodic_images_eV": 0.11, "near_atoms_angstrom": {"O39": [-1.57, 1.2, -1.16], "Hf127": [0.16, -1.23, 2.2], "La29": [0.62, 1.15, -2.28], "O191": [-1.78, -0.94, 1.8], "O56": [1.9, -0.82, -1.97], "O156": [0.41, -2.72, 0.85], "O137": [0.39, 0.7, 2.83], "La3": [0.4, -2.62, -1.61], "La16": [-3.21, 0.71, 0.51], "O158": [-1.83, 2.19, 1.79], "O85": [2.25, -1.44, 2.18], "O49": [-1.81, -2.18, -2.22], "Hf128": [0.06, 2.73, 2.47], "O38": [-0.75, -0.06, -3.82], "O65": [-0.02, 3.91, 0.8], "La30": [-1.68, 3.56, -0.87], "La10": [-2.94, -0.07, -2.8], "O75": [2.92, 2.12, -1.89], "O200": [3.91, 0.95, 0.79], "O40": [0.4, 3.58, -2.05], "O82": [0.53, -1.58, 4.09], "O61": [-4.21, -1.39, 0.72], "La26": [2.19, 4.08, -0.45], "O81": [1.97, -4.4, -0.46], "O51": [1.22, 1.87, -4.43], "O193": [-4.66, 1.1, -1.36], "O37": [0.75, -3.5, -3.66], "O58": [-3.81, 3.48, 0.64], "O166": [-1.05, -5.0, -1.03], "La13": [-1.23, -2.42, -4.78], "La18": [2.04, -0.16, -5.27], "O42": [-4.91, 1.31, 2.55], "La23": [-1.26, 1.58, -5.47], "O77": [4.2, 0.64, -4.16], "La2": [3.09, 3.21, -4.02], "O69": [-2.05, -4.51, -4.08], "La4": [0.03, 5.25, -3.7], "O47": [3.66, 4.78, -2.34], "O74": [-1.26, 3.95, -5.17], "O79": [1.81, 4.91, -5.46], "O68": [5.06, 3.32, -5.43]}}, "higher_forms_without_the_electronic_search": {"HSE06": [{"eV_higher": 0.04, "net_spin_moment_mu_B": 0, "new_bonds_angstrom": {"La15–O71": 3.09, "La17–O47": 2.61, "La18–O77": 2.57, "La23–O52": 2.49, "La26–O47": 2.53, "La27–O41": 2.65, "La29–O75": 2.59}, "broken_bonds_angstrom": {"La3–O166": 3.17, "La4–O47": 4.05, "La9–O52": 3.46, "La10–O77": 3.66, "La13–O41": 3.94, "La14–O47": 4.84, "La18–O37": 3.8}}], "r²SCAN": [{"eV_higher": 0.08, "net_spin_moment_mu_B": 0, "new_bonds_angstrom": {"La15–O71": 2.95, "La16–O42": 3.08, "La17–O47": 2.67, "La18–O77": 2.68, "La20–O68": 3.04, "La26–O47": 2.51, "La29–O75": 2.58}, "broken_bonds_angstrom": {"La4–O47": 4.04, "La10–O77": 3.64, "La14–O47": 4.73, "La18–O37": 3.67}}, {"eV_higher": 0.23, "net_spin_moment_mu_B": 0, "new_bonds_angstrom": {"La3–O81": 2.61, "La4–O79": 2.76, "La5–O207": 3.12, "La13–O49": 2.63, "La15–O51": 2.56, "La16–O42": 2.74, "La16–O58": 2.87, "La20–O68": 3.06, "La23–O204": 3.09, "La24–O70": 2.61, "La26–O47": 2.49, "La27–O41": 2.59, "La32–O147": 2.88, "La35–O80": 2.9}, "broken_bonds_angstrom": {"La3–O38": 3.72, "La8–O70": 3.27, "La13–O41": 4.13, "La14–O47": 4.17, "La16–O49": 4.15, "La18–O37": 3.55, "La18–O56": 3.74, "La23–O51": 4.2}}, {"eV_higher": 0.5, "net_spin_moment_mu_B": 0, "new_bonds_angstrom": {"Hf111–O173": 2.75}, "broken_bonds_angstrom": {"O82–Hf124": 2.86, "Hf119–O137": 3.88}}]}}, {"charge": "+1", "formation_energy_eV": {"HSE06": 2.92, "HISS": 2.74, "r²SCAN": 3.83}, "in_HSE06": {"net_spin_moment_mu_B": 1, "atoms": [{"atom": "Hf127", "bonds_angstrom": {"O191": 2.016, "O137": 2.029, "O156": 2.043, "O82": 2.047, "O85": 2.065}, "iao_charge": 1.39, "iao_charge_in_the_clean_stack": 1.5}, {"atom": "La3", "bonds_angstrom": {"O37": 2.203, "O49": 2.298, "O156": 2.522, "O56": 2.596, "O166": 2.693, "O38": 3.06}, "iao_charge": 1.0, "iao_charge_in_the_clean_stack": 1.1}, {"atom": "La29", "bonds_angstrom": {"O51": 2.327, "O38": 2.341, "O40": 2.373, "O39": 2.381, "O56": 2.389}, "iao_charge": 0.92, "iao_charge_in_the_clean_stack": 1.03}, {"atom": "La16", "bonds_angstrom": {"O61": 2.358, "O39": 2.393, "O191": 2.466, "O193": 2.477, "O158": 2.478, "O49": 2.514}, "iao_charge": 1.03, "iao_charge_in_the_clean_stack": 1.11}], "distances_across_the_defect_angstrom": {"La3–La29": 3.46, "Hf127–La16": 3.79, "Hf127–La3": 3.79, "La3–La16": 4.05, "La29–La16": 4.28, "Hf127–La29": 4.94}, "largest_move_of_a_host_atom_angstrom": {"within 5 Å": 0.26, "beyond": 0.11}, "hirshfeld_spins": {"Hf127": 0.3, "La3": 0.15, "La29": 0.14, "La16": 0.12}, "hyperfine_couplings_MHz": [{"atom": "Hf127", "isotope": "Hf-177", "isotropic": 177.0, "principal_values": [162.0, 163.7, 205.4]}, {"atom": "La3", "isotope": "La-139", "isotropic": 134.0, "principal_values": [113.3, 114.4, 174.4]}, {"atom": "La29", "isotope": "La-139", "isotropic": 121.3, "principal_values": [103.7, 106.6, 153.7]}, {"atom": "La16", "isotope": "La-139", "isotropic": 63.2, "principal_values": [54.9, 56.0, 78.7]}], "localised_orbitals": [{"eV": 2.35, "spin": "up", "filling": 1.0, "share_on_the_near_atoms": 0.92, "largest_shares": {"Hf127": 0.29, "La3": 0.11, "La29": 0.11, "La16": 0.07}}, {"eV": 4.11, "spin": "down", "filling": 0.0, "share_on_the_near_atoms": 0.84, "largest_shares": {"Hf127": 0.2, "La29": 0.12, "La3": 0.09, "La16": 0.07}}, {"eV": 4.69, "spin": "up", "filling": 0.0, "share_on_the_near_atoms": 0.6, "largest_shares": {"La29": 0.14, "La3": 0.08, "La26": 0.07, "Hf128": 0.06}}, {"eV": 4.9, "spin": "down", "filling": 0.0, "share_on_the_near_atoms": 0.45, "largest_shares": {"La29": 0.11, "La3": 0.07, "La26": 0.06, "La16": 0.05}}], "included_correction_for_periodic_images_eV": 0.03, "near_atoms_angstrom": {"Hf127": [0.3, -0.99, 1.98], "La3": [-0.01, -1.93, -1.67], "O156": [0.53, -2.57, 0.71], "La29": [0.44, 1.45, -2.31], "O191": [-1.71, -1.15, 1.91], "O39": [-1.77, 1.65, -1.45], "La16": [-2.8, 0.3, 0.23], "O137": [0.43, 0.84, 2.85], "O49": [-2.25, -1.43, -1.51], "O56": [1.95, -0.4, -2.44], "O158": [-1.91, 2.12, 1.65], "O85": [2.31, -1.41, 2.19], "Hf128": [-0.08, 2.79, 2.42], "O38": [-0.88, 0.15, -3.74], "O200": [3.73, 0.94, 0.75], "O65": [-0.11, 4.12, 0.82], "O82": [0.5, -1.54, 3.95], "O40": [0.47, 3.8, -1.97], "O61": [-4.2, -1.52, 0.8], "O37": [0.37, -2.75, -3.68], "O166": [-1.01, -4.39, -1.23], "O193": [-4.68, 1.07, -1.18], "O51": [1.16, 1.9, -4.48]}}, "change of HSE06's formation energy in a cell of twice the area, eV": 0.0, "higher_forms_without_the_electronic_search": {"HSE06": [{"eV_higher": 0.05, "net_spin_moment_mu_B": 1, "new_bonds_angstrom": {"La3–O81": 2.79, "La4–O79": 2.68, "La13–O49": 2.77, "La16–O42": 2.8, "La16–O58": 2.9, "La17–O47": 2.61, "La18–O77": 2.79, "La20–O68": 3.11, "La24–O70": 2.64, "La26–O47": 2.5, "La27–O41": 2.57, "La29–O75": 2.7, "La35–O206": 3.07}, "broken_bonds_angstrom": {"La3–O38": 3.49, "La4–O47": 3.98, "La7–O79": 3.17, "La8–O70": 3.37, "La10–O77": 3.53, "La13–O41": 4.15, "La14–O47": 4.86, "La16–O49": 4.0, "La18–O37": 3.71}}]}}, {"charge": "0", "formation_energy_eV": {"HSE06": 6.54, "HISS": 6.86, "r²SCAN": 6.82}, "in_HSE06": {"net_spin_moment_mu_B": 0, "atoms": [{"atom": "Hf127", "bonds_angstrom": {"O191": 2.017, "O137": 2.047, "O156": 2.053, "O85": 2.071, "O82": 2.189}, "iao_charge": 1.31, "iao_charge_in_the_clean_stack": 1.5}, {"atom": "La3", "bonds_angstrom": {"O37": 2.232, "O49": 2.293, "O156": 2.519, "O56": 2.626, "O166": 2.735, "O38": 3.047}, "iao_charge": 0.95, "iao_charge_in_the_clean_stack": 1.1}, {"atom": "La29", "bonds_angstrom": {"O38": 2.351, "O39": 2.371, "O40": 2.386, "O51": 2.387, "O56": 2.418}, "iao_charge": 0.86, "iao_charge_in_the_clean_stack": 1.03}, {"atom": "La16", "bonds_angstrom": {"O61": 2.37, "O39": 2.409, "O158": 2.448, "O191": 2.469, "O49": 2.531, "O193": 2.575}, "iao_charge": 0.94, "iao_charge_in_the_clean_stack": 1.11}], "distances_across_the_defect_angstrom": {"La3–La29": 3.43, "Hf127–La16": 3.64, "Hf127–La3": 3.68, "La3–La16": 3.98, "La29–La16": 4.13, "Hf127–La29": 4.72}, "largest_move_of_a_host_atom_angstrom": {"within 5 Å": 0.14, "beyond": 0.08}, "localised_orbitals": [{"eV": 3.08, "spin": "both", "filling": 1.0, "share_on_the_near_atoms": 0.9, "largest_shares": {"Hf127": 0.29, "La29": 0.12, "La3": 0.1, "La16": 0.09}}, {"eV": 4.77, "spin": "both", "filling": 0.0, "share_on_the_near_atoms": 0.6, "largest_shares": {"La29": 0.11, "Hf128": 0.09, "La3": 0.08, "Hf127": 0.07}}], "included_correction_for_periodic_images_eV": 0.0, "near_atoms_angstrom": {"Hf127": [0.34, -0.9, 1.84], "La3": [0.0, -1.92, -1.67], "La29": [0.41, 1.43, -2.26], "La16": [-2.69, 0.3, 0.23], "O156": [0.55, -2.59, 0.7], "O191": [-1.66, -1.15, 1.93], "O39": [-1.82, 1.71, -1.52], "O137": [0.5, 0.83, 2.92], "O49": [-2.24, -1.45, -1.54], "O56": [1.97, -0.4, -2.51], "O158": [-1.91, 2.12, 1.67], "O85": [2.32, -1.42, 2.15], "Hf128": [-0.05, 2.73, 2.35], "O38": [-0.88, 0.14, -3.74], "O200": [3.79, 0.94, 0.74], "O65": [-0.1, 4.14, 0.81], "O82": [0.54, -1.55, 3.93], "O40": [0.49, 3.8, -2.01], "O61": [-4.15, -1.47, 0.81], "O37": [0.4, -2.72, -3.72], "O166": [-1.01, -4.42, -1.24], "O193": [-4.69, 1.07, -1.21], "O51": [1.15, 1.89, -4.48]}}, "change of HSE06's formation energy in a cell of twice the area, eV": 0.0}, {"charge": "−1", "formation_energy_eV": {"HSE06": 10.86, "HISS": 11.75, "r²SCAN": 10.42}, "in_HSE06": {"net_spin_moment_mu_B": 1, "atoms": [{"atom": "Hf127", "bonds_angstrom": {"O191": 2.025, "O137": 2.052, "O156": 2.064, "O85": 2.077, "O82": 2.27}, "iao_charge": 1.28, "iao_charge_in_the_clean_stack": 1.5}, {"atom": "La3", "bonds_angstrom": {"O37": 2.271, "O49": 2.307, "O156": 2.525, "O166": 2.658, "O56": 2.663, "O38": 2.966}, "iao_charge": 0.92, "iao_charge_in_the_clean_stack": 1.1}, {"atom": "La29", "bonds_angstrom": {"O39": 2.372, "O56": 2.414, "O38": 2.417, "O51": 2.435, "O40": 2.439}, "iao_charge": 0.8, "iao_charge_in_the_clean_stack": 1.03}, {"atom": "La16", "bonds_angstrom": {"O61": 2.369, "O39": 2.396, "O191": 2.46, "O158": 2.467, "O49": 2.554, "O193": 2.622}, "iao_charge": 0.91, "iao_charge_in_the_clean_stack": 1.11}], "distances_across_the_defect_angstrom": {"La3–La29": 3.41, "Hf127–La16": 3.56, "Hf127–La3": 3.65, "La3–La16": 3.93, "La29–La16": 4.04, "Hf127–La29": 4.51}, "largest_move_of_a_host_atom_angstrom": {"within 5 Å": 0.24, "beyond": 0.16}, "hirshfeld_spins": {"Hf128": 0.18, "La29": 0.17, "La26": 0.13, "La3": 0.13}, "hyperfine_couplings_MHz": [{"atom": "La3", "isotope": "La-139", "isotropic": 180.7, "principal_values": [165.1, 165.3, 211.8]}, {"atom": "La26", "isotope": "La-139", "isotropic": 109.2, "principal_values": [100.2, 102.4, 124.9]}, {"atom": "Hf127", "isotope": "Hf-177", "isotropic": -111.6, "principal_values": [-116.6, -112.0, -106.3]}, {"atom": "Hf128", "isotope": "Hf-177", "isotropic": 89.1, "principal_values": [83.0, 85.0, 99.4]}], "localised_orbitals": [{"eV": 2.88, "spin": "up", "filling": 1.0, "share_on_the_near_atoms": 0.84, "largest_shares": {"Hf127": 0.25, "La29": 0.13, "Hf128": 0.1, "La16": 0.09}}, {"eV": 3.2, "spin": "down", "filling": 1.0, "share_on_the_near_atoms": 0.9, "largest_shares": {"Hf127": 0.34, "La29": 0.12, "La16": 0.08, "La3": 0.07}}, {"eV": 3.87, "spin": "up", "filling": 1.0, "share_on_the_near_atoms": 0.69, "largest_shares": {"La29": 0.14, "Hf128": 0.13, "La3": 0.1, "Hf127": 0.09}}, {"eV": 4.92, "spin": "down", "filling": 0.0, "share_on_the_near_atoms": 0.53, "largest_shares": {"Hf128": 0.09, "La29": 0.08, "Hf127": 0.08, "La3": 0.08}}], "included_correction_for_periodic_images_eV": 0.03, "near_atoms_angstrom": {"Hf127": [0.36, -0.83, 1.75], "La3": [-0.05, -1.95, -1.71], "La29": [0.43, 1.4, -2.17], "La16": [-2.65, 0.3, 0.21], "O156": [0.57, -2.57, 0.66], "O191": [-1.63, -1.14, 1.93], "O39": [-1.84, 1.72, -1.55], "O137": [0.51, 0.84, 2.92], "O49": [-2.31, -1.5, -1.58], "O56": [1.98, -0.41, -2.49], "O158": [-1.89, 2.14, 1.65], "O85": [2.32, -1.4, 2.11], "Hf128": [0.01, 2.72, 2.21], "O38": [-0.89, 0.08, -3.71], "O200": [3.82, 0.96, 0.74], "O82": [0.53, -1.56, 3.89], "O65": [-0.1, 4.28, 0.81], "O40": [0.5, 3.84, -2.06], "O61": [-4.14, -1.43, 0.82], "O37": [0.43, -2.69, -3.8], "O166": [-1.02, -4.38, -1.27], "O51": [1.13, 1.85, -4.45], "O193": [-4.69, 1.08, -1.23]}}, "change of HSE06's formation energy in a cell of twice the area, eV": 0.05}, {"charge": "−2", "formation_energy_eV": {"HSE06": 15.42, "HISS": 16.93, "r²SCAN": 14.27}, "in_HSE06": {"net_spin_moment_mu_B": 0, "atoms": [{"atom": "Hf127", "bonds_angstrom": {"O191": 2.035, "O137": 2.064, "O156": 2.087, "O85": 2.09, "O82": 2.401}, "iao_charge": 1.22, "iao_charge_in_the_clean_stack": 1.5}, {"atom": "La3", "bonds_angstrom": {"O49": 2.311, "O37": 2.329, "O156": 2.511, "O166": 2.667, "O56": 2.714, "O38": 2.991}, "iao_charge": 0.86, "iao_charge_in_the_clean_stack": 1.1}, {"atom": "La29", "bonds_angstrom": {"O39": 2.37, "O56": 2.411, "O38": 2.476, "O51": 2.485, "O40": 2.497}, "iao_charge": 0.76, "iao_charge_in_the_clean_stack": 1.03}, {"atom": "La16", "bonds_angstrom": {"O61": 2.378, "O39": 2.385, "O191": 2.44, "O158": 2.476, "O49": 2.604, "O193": 2.661}, "iao_charge": 0.85, "iao_charge_in_the_clean_stack": 1.11}], "distances_across_the_defect_angstrom": {"La3–La29": 3.42, "Hf127–La16": 3.46, "Hf127–La3": 3.6, "La3–La16": 3.9, "La29–La16": 3.93, "Hf127–La29": 4.28}, "largest_move_of_a_host_atom_angstrom": {"within 5 Å": 0.31, "beyond": 0.2}, "localised_orbitals": [{"eV": 3.12, "spin": "both", "filling": 1.0, "share_on_the_near_atoms": 0.87, "largest_shares": {"Hf127": 0.3, "La29": 0.13, "Hf128": 0.1, "La16": 0.09}}, {"eV": 4.17, "spin": "both", "filling": 1.0, "share_on_the_near_atoms": 0.71, "largest_shares": {"Hf128": 0.13, "La29": 0.12, "Hf127": 0.12, "La3": 0.11}}], "included_correction_for_periodic_images_eV": 0.12, "near_atoms_angstrom": {"Hf127": [0.37, -0.75, 1.63], "La29": [0.44, 1.35, -2.1], "La16": [-2.59, 0.3, 0.17], "La3": [-0.08, -2.01, -1.71], "O156": [0.55, -2.58, 0.65], "O191": [-1.61, -1.11, 1.91], "O39": [-1.85, 1.71, -1.6], "O137": [0.51, 0.85, 2.93], "O56": [2.01, -0.45, -2.47], "O49": [-2.34, -1.56, -1.63], "O158": [-1.88, 2.14, 1.67], "O85": [2.31, -1.37, 2.08], "Hf128": [0.02, 2.71, 2.14], "O38": [-0.89, 0.04, -3.73], "O200": [3.84, 0.98, 0.73], "O82": [0.52, -1.57, 3.88], "O65": [-0.11, 4.32, 0.81], "O40": [0.52, 3.84, -2.09], "O61": [-4.13, -1.39, 0.83], "O37": [0.48, -2.64, -3.88], "O166": [-1.05, -4.45, -1.26], "O51": [1.12, 1.81, -4.44], "O193": [-4.69, 1.09, -1.26]}}, "change of HSE06's formation energy in a cell of twice the area, eV": 0.1}], "to_add_to_HSE06's_formation_energies_eV": {"with O from amorphous La₂O₃ that is in equilibrium with the element La": -5.65}, "agreement_of_the_functionals": {"formation_energies_of_one_sign": "4 of 5"}, "run_times": ["r²SCAN relaxation in our DFT code (210 atoms): 86 s on 16 vCPUs (AMD EPYC).", "search of the defect's forms with the learned potential PET-MAD, 2 runs (209 atoms): 213 to 269 s each on 16 vCPUs (AMD EPYC).", "r²SCAN single point with a search for lower states in our DFT code (210 atoms): 409 s on 16 vCPUs (AMD EPYC).", "r²SCAN rough single points on the proposed forms in our DFT code, 4 runs (209 atoms): 42 to 321 s each on 16 vCPUs (AMD EPYC 9755, Intel Xeon).", "r²SCAN relaxation in our DFT code, 26 runs (209 to 210 atoms): 13 to 34 s each on one H100.", "relaxations with a learned potential, and not DFT, 10 runs (209 atoms): 7 to 23 s each on one shared H100.", "r²SCAN single point with a search for lower states in our DFT code, 5 runs (209 atoms): 16 to 43 s each on one H100.", "HSE06 relaxation in our DFT code, 2 runs (210 to 420 atoms): 26 to 34 s each on one H200.", "HSE06 single point with a search for lower states in our DFT code (210 atoms): 53 s on one H200.", "HSE06 relaxation in our DFT code, 12 runs (209 to 419 atoms): 21 to 142 s each on one H100.", "HSE06 single point with a search for lower states in our DFT code, 13 runs (209 atoms): 47 to 214 s each on one H100.", "HISS single point with a search for lower states in our DFT code, 5 runs (209 atoms): 63 to 111 s each on one H100.", "HISS single point with a search for lower states in our DFT code (210 atoms): 81 s on one H200.", "TASK single point with a search for lower states in our DFT code, 5 runs (209 atoms): 17 to 36 s each on one H100.", "TASK single point with a search for lower states in our DFT code (210 atoms): 364 s on 16 vCPUs (AMD EPYC)."]}